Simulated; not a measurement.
{"formula": "LaAl3AmO7", "space_group": "P2_1", "property": "electric field gradients and quadrupole couplings", "method": {"name": "r²SCAN", "program": "dft", "known_error": "In our tests on 74 crystals, none a known magnet or with a U, 83 quadrupole couplings lay typically 10% from the measured ones, but small ones can be far off, and in four salts with nearly degenerate d orbitals Fe's Mössbauer splittings were mostly 1.6 to 3 times too large."}, "notes": ["The gradients are for atoms at rest. Vzz is the tensor's principal value of largest size. A coupling is the size of eQVzz/h, for the isotope's tabulated quadrupole moment Q (Stone, IAEA, INDC(NDS)-0833, 2021). A site's number counts its element's sites in the structure's order.", "Spin–orbit coupling is left out, which can move the gradients at and beside Am. In our tests it moved some heavy elements' by next to nothing, and Bi's in Bi₂Se₃ by over half.", "The gradients are those of the magnetic state, whose order, uneven filling of the orbitals or slight distortion can give a site a gradient or an asymmetry that the structure's symmetry forbids. Where it makes a site's atoms differ, the largest is given. An NQR line leaves out the hyperfine field of that order, which would split it.", "The remaining notes are on the crystal's structure and ground state.", "Nearly all the compounds of Am from which the hull is built are copies of like elements' compounds, so a missing competing phase is likelier than usual.", "A partly filled 5f shell has several states in r²SCAN, and a calculation can end in one that is up to 0.1 eV per atom above the lowest, with another gap and another ranking of the magnetic orders. In our tests against measurement, r²SCAN bound trivalent americium too weakly, by about 0.8 eV for each Am atom, and tetravalent by 0.4. So it can make americium divalent where it really isn't.", "The ground state's moments on americium are the spins alone, without the orbital moments that spin–orbit coupling brings. In trivalent americium, the usual kind, the orbital moment cancels the spin, so americium may really have no moment.", "r²SCAN puts the filled 5f levels of americium too high and the empty ones too low, so the real gap may be much wider than r²SCAN's, as it was by 1.5 to 2 eV in our tests of three dioxides.", "With spin–orbit coupling a gap in r²SCAN is usually too narrow, so it needn't be nearer the real one than the gap without.", "r²SCAN can choose the wrong magnetic order, or give one to a crystal that really has none."], "caution": "Some of these results are doubtful; see the notes after them.", "values": {"sites": {"La": {"Vzz_1e21_V_per_m2": -16.2, "asymmetry": 0.17, "isotope": "139La", "quadrupole_coupling_size_MHz": 80.5, "highest_NQR_line_MHz": 17.2}, "Al1": {"Vzz_1e21_V_per_m2": -1.7, "asymmetry": 0.48, "Vzz_axis": "towards a neighbouring O", "isotope": "27Al", "quadrupole_coupling_size_MHz": 6.03, "highest_NQR_line_MHz": 1.74}, "Al2": {"Vzz_1e21_V_per_m2": -1.56, "asymmetry": 0.63, "Vzz_axis": "towards a neighbouring O", "isotope": "27Al", "quadrupole_coupling_size_MHz": 5.53, "highest_NQR_line_MHz": 1.56}, "Al3": {"Vzz_1e21_V_per_m2": 1.06, "asymmetry": 0.17, "Vzz_axis": "at 70° to its shortest bond (to O)", "isotope": "27Al", "quadrupole_coupling_size_MHz": 3.76, "highest_NQR_line_MHz": 1.12}, "Am": {"Vzz_1e21_V_per_m2": null}, "O1": {"Vzz_1e21_V_per_m2": 1.54, "asymmetry": 0.25, "isotope": "17O", "quadrupole_coupling_size_MHz": 0.953, "highest_NQR_line_MHz": 0.282}, "O2": {"Vzz_1e21_V_per_m2": 1.74, "asymmetry": 0.08, "isotope": "17O", "quadrupole_coupling_size_MHz": 1.08, "highest_NQR_line_MHz": 0.324}, "O3": {"Vzz_1e21_V_per_m2": -1.74, "asymmetry": 0.75, "isotope": "17O", "quadrupole_coupling_size_MHz": 1.08, "highest_NQR_line_MHz": 0.298}, "O4": {"Vzz_1e21_V_per_m2": -1.73, "asymmetry": 0.93, "isotope": "17O", "quadrupole_coupling_size_MHz": 1.07, "highest_NQR_line_MHz": 0.287}, "O5": {"Vzz_1e21_V_per_m2": 1.77, "asymmetry": 0.96, "isotope": "17O", "quadrupole_coupling_size_MHz": 1.09, "highest_NQR_line_MHz": 0.291}, "O6": {"Vzz_1e21_V_per_m2": 1.97, "asymmetry": 0.72, "isotope": "17O", "quadrupole_coupling_size_MHz": 1.22, "highest_NQR_line_MHz": 0.338}, "O7": {"Vzz_1e21_V_per_m2": -1.19, "asymmetry": 0.96, "isotope": "17O", "quadrupole_coupling_size_MHz": 0.736, "highest_NQR_line_MHz": 0.196}}}, "structure": {"cell": {"a": 5.245, "b": 7.887, "c": 7.895, "beta": 90.01}, "sites": [["La", "2a", 0.0075, 0, 0.0936], ["Al", "2a", 0.4619, 0.8037, 0.8952], ["Al", "2a", 0.4652, 0.5167, 0.6084], ["Al", "2a", 0.499, 0.1603, 0.754], ["Am", "2a", 0.0112, 0.3237, 0.4149], ["O", "2a", 0.2045, 0.0168, 0.3782], ["O", "2a", 0.2072, 0.3011, 0.0963], ["O", "2a", 0.3011, 0.7421, 0.0842], ["O", "2a", 0.3107, 0.3281, 0.6763], ["O", "2a", 0.3145, 0.9995, 0.8499], ["O", "2a", 0.3278, 0.5682, 0.412], ["O", "2a", 0.3306, 0.6621, 0.7503]], "relaxed_in": "r²SCAN", "starting_structure": "a guess, made by putting other elements into another crystal's structure, with its cell estimated from like compounds, by learned potentials and a fit to DFT's volumes"}, "ground_state": {"method": "r²SCAN", "program": "dft", "energy_above_hull_meV_per_atom": 7, "magnetic_order": "ferromagnetic", "kind_of_order_is_decided_in_this_method": false}, "notes_on_the_results": {"notes": ["In 10²¹ V/m², Vzz comes out as −38.9 (asymmetry 0.35) at Am. That isn't given as a value, since the f shell may be partly filled, and this calculation can't be relied on for which of its orbitals are filled.", "By Löwdin's projections, Al1's p orbital along the axis of Vzz holds 0.44 electrons, and the two across it 0.41 each on average; Al2's p orbital along the axis of Vzz holds 0.44 electrons, and the two across it 0.41 each on average; Al3's p orbital along the axis of Vzz holds 0.40 electrons, and the two across it 0.41 each on average. These counts move charge from anions to cations, so they compare only between sites with like neighbours, and to about 0.03 electron. In our tests an imbalance of under 0.2 electron followed the gradient poorly.", "Where the asymmetry is near 1, Vzz's sign and axis say little.", "The remaining notes are on the crystal's structure and ground state.", "The magnetic order is undecided, since the lowest states are too close to rank with confidence.", "The gap depends on the order: in r²SCAN and on the same k-points, another state, with opposed spins and no net moment, has a gap that is 0.07 eV wider."]}, "run_times": {"this_property": ["r²SCAN single point with electric field gradients (24 atoms, 128 k-points, spin-polarised): 90 s on 16 vCPUs (Intel Xeon).", "r²SCAN single point (24 atoms, 128 k-points, spin-polarised): 1.8 min on 16 vCPUs (Intel Xeon).", "Together these used 53 vCPU-minutes."]}}